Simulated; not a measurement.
{"formula": "Hf3Fe4Al", "space_group": "P4/mmm", "property": "Bader charges", "method": {"name": "r²SCAN, with Bader's analysis of the density", "program": "our DFT code", "known_error": "In our tests on over 100 crystals, our DFT code's and VASP's mean charges of an element differed by 0.01 e in the median, and by about 0.3 e at most, in perchlorates, where our DFT code's match a calculation with all the electrons."}, "notes": ["Sites are numbered by element in the order of the structure's list, and are given only where an element's atoms differ by 0.05 e or more.", "A Bader charge is not an oxidation state: in a salt it's usually smaller, and in an alloy it also counts how the atoms share the space.", "Our own script averages the atoms' charges, and gives any maximum of the density on a bond between two like atoms of a non-metal or metalloid to those atoms.", "Electrons between the atoms, as in an electride, count as an atom's unless the density has a maximum there.", "The values leave out spin–orbit coupling.", "The remaining notes are on the crystal's structure and ground state.", "r²SCAN puts the magnetic metals Cr, Fe and Co too low in energy beside many of their compounds, so one that has been made can seem unstable, most of all where that element is among its competing phases.", "r²SCAN can give a metal moments that are too large, or that the real one lacks, and can choose the wrong order."], "values": {"mean_charges_e": {"Hf": 1.25, "Fe": -1.29, "Al": 1.39}, "charges_of_unlike_sites_e": {"Fe1": -1.31, "Fe2": -1.26}, "mean_basin_volumes_Å3": {"Hf": 14.2, "Fe": 17.3, "Al": 7.9}}, "structure": {"cell": {"a": 3.167, "c": 11.936}, "sites": [["Hf", "1a", 0, 0, 0], ["Hf", "2g", 0, 0, 0.2592], ["Fe", "2h", 0.5, 0.5, 0.1312], ["Fe", "2h", 0.5, 0.5, 0.3994], ["Al", "1b", 0, 0, 0.5]], "relaxed_in": "r²SCAN", "starting_structure": "a calculated one from the Alexandria database"}, "ground_state": {"method": "r²SCAN", "program": "our DFT code", "energy_above_hull_meV_per_atom": 168, "magnetic_order": "antiferromagnetic"}, "run_times": {"this_property": ["Our DFT code, r²SCAN single point with Bader charges (16 atoms, 484 k-points, spin-polarised): 37 s on 16 vCPUs (AMD EPYC)."]}}